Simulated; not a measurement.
{"formula": "BaMg4Pd", "space_group": "Pmma", "property": "plasma frequency and Fermi velocity", "method": {"name": "r²SCAN", "program": "The DFT code and BoltzTraP2 26.3.1", "known_error": "In our tests on 28 metals, its plasma frequencies missed the measured ones by 13% in the median and were mostly too high, most of all in the magnets Fe and FeSn, at 1.7 and 2.6 times the measured."}, "notes": ["BoltzTraP2 interpolated the bands from 1992 irreducible k-points. The sums over the Fermi surface are at 300 K, without spin–orbit coupling. The plasma frequency is Drude's, unscreened. All electrons are taken to have one mean free path λ, which isn't calculated. Correlations that make electrons heavier are left out."], "structure": {"cell": {"a": 8.935, "b": 4.39, "c": 8.117}, "sites": [["Ba", "2e", 0.25, 0, 0.4144], ["Mg", "2a", 0, 0, 0], ["Mg", "2f", 0.25, 0.5, 0.0413], ["Mg", "4j", 0.0694, 0.5, 0.7308], ["Pd", "2e", 0.25, 0, 0.8203]], "relaxed_in": "r²SCAN", "starting_structure": "a calculated one from the Open Quantum Materials Database"}, "values": {"plasma_frequency_eV": 4.04, "rms_fermi_velocity_1e5_m_per_s": 5.53, "resistivity_times_mean_free_path_1e-16_ohm_m2": 17.9, "lowest_plasma_frequency_eV": 2.95, "highest_plasma_frequency_eV": 4.49, "resistivity_times_mean_free_path_along_best_axis_1e-16_ohm_m2": 15.0, "resistivity_times_mean_free_path_along_worst_axis_1e-16_ohm_m2": 27.9}, "ground_state": {"method": "r²SCAN", "program": "dft", "energy_above_hull_meV_per_atom": 4, "magnetic_order": "none"}, "notes_on_the_results": {"notes": ["The plasma frequency is 4.49 eV along b, 4.48 along a and 2.95 along c, with a root mean square of 4.04. On their own k-mesh, these sums have 0.54 states per eV and atom at the Fermi level.", "The resistivity times λ is 15.0 × 10⁻¹⁶ Ω m² along b, 15.5 along a and 27.9 along c, with a harmonic mean of 17.9."]}, "run_times": {"this_property": ["r²SCAN single point with band energies, 10 runs (12 atoms, 160 k-points): from 12 s (bands at 60 k-points) to 48 s (bands at 996 k-points) on 16 vCPUs (AMD EPYC), summing to 4.0 min.", "BoltzTraP2, band interpolation and Boltzmann transport, 5 runs (12 atoms, 8 bands): from 5 s (60 irreducible k-points) to 35 s (1,992 irreducible k-points) on 4 vCPUs (AMD EPYC), summing to 63 s.", "Together these used 67 vCPU-minutes."]}}